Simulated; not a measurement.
{"formula": "BiTiNbO6", "space_group": "P1", "property": "Seebeck coefficient against doping and temperature", "of": {"carriers": "holes"}, "method": {"name": "Boltzmann equation at a constant relaxation time, on r²SCAN's bands with spin–orbit coupling", "program": "The DFT code and BoltzTraP2 26.3.1", "known_error": "In our only tests with gaps over 1 eV in r²SCAN, on three oxides and TiCoSb, whose gaps reach 2.2 eV, it fell short of all 14 measured coefficients, typically by a third."}, "notes": ["BoltzTraP2 interpolated the bands from 493 k-points that symmetry leaves distinct, and misses further points near the edges by about 1 meV.", "Each mass is that of one parabolic band with as many holes and the same conductivity or Seebeck coefficient.", "The values without an axis are for grains of all orientations side by side. In so low a symmetry the axes are the conductivity's principal ones, which are found anew at each doping and temperature.", "While one sign of carrier conducts, the coefficient depends on how the relaxation time changes with energy, and not on its length. The second set of values has scattering in proportion to the density of states, which in doped crystals missed measurements by more, nearly always falling short, and sometimes had the wrong sign.", "The highest power factor is sought among the dopings of 10¹⁷ to 10²¹ per cm³ that give the coefficient the carriers' own sign, and leave the Fermi level within 0.5 eV of the gap.", "Doping only moves the Fermi level in the static crystal's bands, which is crude at 10²¹ per cm³. Phonon drag and polarons are left out, and whether the crystal can be so doped or so heated isn't calculated.", "The remaining notes are on the crystal's structure and ground state.", "With spin–orbit coupling a gap in r²SCAN is usually too narrow, so it needn't be nearer the real one than the gap without."], "values": {"net_doping_per_cm3": [1e+18, 1e+19, 1e+20, 1e+21], "seebeck_coefficient_microvolt_per_K": {"300 K": [680, 482, 285, 99], "600 K": [739, 541, 343, 145], "900 K": [769, 571, 372, 173]}, "seebeck_coefficient_with_scattering_by_density_of_states_microvolt_per_K": {"300 K": [630, 432, 242, 80], "600 K": [715, 517, 320, 132], "900 K": [760, 562, 364, 173]}, "seebeck_coefficient_by_axis_microvolt_per_K": {"best conducting": {"300 K": [675, 477, 280, 90], "600 K": [726, 528, 329, 128], "900 K": [752, 554, 355, 154]}, "second": {"300 K": [679, 481, 285, 102], "600 K": [743, 545, 346, 151], "900 K": [778, 580, 382, 208]}, "third": {"300 K": [708, 510, 315, 134], "600 K": [786, 587, 389, 192], "900 K": [810, 611, 412, 186]}}, "conductivity_over_relaxation_time_1e18_per_ohm_m_s": {"300 K": [0.017, 0.17, 1.7, 15], "600 K": [0.014, 0.14, 1.4, 12], "900 K": [0.012, 0.12, 1.2, 10]}, "conductivity_over_relaxation_time_by_axis_1e18_per_ohm_m_s": {"best conducting": {"300 K": [0.035, 0.35, 3.5, 29], "600 K": [0.026, 0.26, 2.6, 22], "900 K": [0.02, 0.2, 2.0, 17]}, "second": {"300 K": [0.011, 0.11, 1.1, 9.6], "600 K": [0.009, 0.09, 0.89, 8.1], "900 K": [0.0076, 0.076, 0.76, 7.2]}, "third": {"300 K": [0.0061, 0.061, 0.62, 6.7], "600 K": [0.0067, 0.068, 0.68, 7.0], "900 K": [0.0069, 0.069, 0.69, 6.7]}}, "fermi_level_below_the_valence_band_top_eV": {"300 K": [-0.14, -0.08, -0.02, 0.07], "600 K": [-0.34, -0.22, -0.1, 0.05], "900 K": [-0.55, -0.37, -0.19, 0.01]}, "conductivity_mass_in_electron_masses": {"300 K": [1.6, 1.6, 1.6, 1.8], "600 K": [2.0, 2.0, 2.0, 2.3], "900 K": [2.4, 2.4, 2.4, 2.7]}, "seebeck_mass_in_electron_masses": {"300 K": [4.2, 4.2, 4.2, 3.6], "600 K": [3.4, 3.4, 3.3, 2.9], "900 K": [2.8, 2.8, 2.8, 2.5]}, "highest_power_factor_over_relaxation_time_1e10_W_per_m_K2_s": {"300 K": 19, "600 K": 28, "900 K": 32}, "doping_at_that_power_factor_per_cm3": {"300 K": 4e+20, "600 K": 6e+20, "900 K": 8e+20}, "seebeck_coefficient_at_that_power_factor_microvolt_per_K": {"300 K": 168, "600 K": 188, "900 K": 190}, "gap_of_these_bands_eV": 2.64}, "structure": {"cell": {"a": 5.286, "b": 6.944, "c": 7.569, "alpha": 67.96, "beta": 69.97, "gamma": 81.75}, "sites": [["Bi", "1a", 0, 0, 0], ["Bi", "1a", 0.4645, 0.9902, 0.5027], ["Ti", "1a", 0.0103, 0.3565, 0.2367], ["Ti", "1a", 0.5243, 0.3655, 0.7208], ["Nb", "1a", 0.4336, 0.5996, 0.2819], ["Nb", "1a", 0.9295, 0.5887, 0.7968], ["O", "1a", 0.0111, 0.849, 0.7804], ["O", "1a", 0.1565, 0.6586, 0.1667], ["O", "1a", 0.1975, 0.3765, 0.9472], ["O", "1a", 0.2458, 0.5778, 0.5661], ["O", "1a", 0.2853, 0.2934, 0.3489], ["O", "1a", 0.4188, 0.1124, 0.739], ["O", "1a", 0.5664, 0.8641, 0.188], ["O", "1a", 0.6477, 0.6586, 0.6898], ["O", "1a", 0.7082, 0.4281, 0.4384], ["O", "1a", 0.7355, 0.5167, 0.0835], ["O", "1a", 0.7966, 0.2865, 0.8293], ["O", "1a", 0.8782, 0.0978, 0.3176]], "relaxed_in": "r²SCAN", "starting_structure": "a calculated one from the Materials Project"}, "ground_state": {"method": "r²SCAN", "program": "dft", "energy_above_hull_meV_per_atom": 10, "magnetic_order": "none"}, "notes_on_the_results": {"notes": ["The bands have a gap of 2.64 eV, against a gap of 2.87 eV without spin–orbit coupling.", "Within 0.3 eV of their top, the valence bands have maxima at a point near k = (0.14, 0.28, 0.45) (2 valleys), at the zone-boundary point k = (0, 0.5, 0) (one valley) and at a point near k = (0.14, 0.57, 0.22) (2 valleys, 0.25 eV lower). Here k is in the reciprocal axes of the conventional cell. Valleys with a barrier of under 15 meV between them count as one.", "The remaining notes are on the crystal's structure and ground state.", "Without spin–orbit coupling, a wide gap in r²SCAN of an oxide of Bi is typically within about 10% of the measured edge of absorption."]}, "run_times": {"this_property": ["r²SCAN+SOC single point with band energies, 4 runs (18 atoms, 45 k-points): from 61 s (bands at 88 k-points) to 90 s (bands at 139 k-points) on 16 vCPUs (AMD EPYC), summing to 5.5 min.", "BoltzTraP2, band interpolation and Boltzmann transport (18 atoms, 24 bands, 493 irreducible k-points): 12 s on 4 vCPUs (AMD EPYC).", "BoltzTraP2, band interpolation and search for valleys (18 atoms, 24 bands, 493 irreducible k-points): 6 s on 4 vCPUs (AMD EPYC).", "Together these used 89 vCPU-minutes."]}}